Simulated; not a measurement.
{"formula": "Y12Fe2In3", "space_group": "I4/mmm", "property": "magnetic ground state among collinear orders", "method": {"name": "r²SCAN", "program": "dft", "known_error": "On metals of V to Ni other than oxides and halides in our tests, it told rightly whether a magnet has a net moment or is an antiferromagnet in 82 of 96, made strong magnets' net moments 14% too large on average, and gave moments to 13 of 22 that have no magnetic order. Its competing phases and elements may have used any of our builds. Put on one zero, their energies agreed within 0.13 meV per atom in nine of ten, but about one magnetic run in fifty ended in another state."}, "notes": ["The moments are spins alone, and a site's is that within a sphere whose radius is about 0.4 of its atom's shortest bond.", "A label such as Y1 counts that element's sites, in the structure's order.", "r²SCAN puts the magnetic metals Cr, Fe and Co too low in energy beside many of their compounds, so one that has been made can seem unstable, most of all where that element is among its competing phases.", "Plain r²SCAN's moments in the antiferromagnetic metals that we tested were about right where the measured ones are large, but 1 to 2 μB too high where those are about 2 μB or less. Plain r²SCAN also gives moments, small or large, to many metals that have no magnetic order."], "caution": "Some of these results are doubtful; see the notes after them.", "structure": {"cell": {"a": 9.794, "c": 10.012}, "sites": [["Y", "8h", 0.3076, 0.3076, 0], ["Y", "16n", 0, 0.2483, 0.2026], ["Fe", "4e", 0, 0, 0.383], ["In", "2a", 0, 0, 0], ["In", "4c", 0, 0.5, 0]], "relaxed_in": "r²SCAN", "starting_structure": "a guess, made by putting other elements into another crystal's structure, and relaxing or resizing it with learned potentials"}, "values": {"magnetic_order": "antiferromagnetic", "kind_of_order_is_decided_in_this_method": true, "net_moment_μB_per_formula_unit": 0.0, "site_moments_μB": {"Y1": [0.22, -0.22], "Y2": [0.11, -0.11], "Fe": [2.42, -2.42], "In1": [0.03, -0.03]}, "list_of_orders": [{"order": "the ground state's order (spins opposed in none of the Fe–Fe pairs at 2.32 Å and half at 7.43 Å)", "energy_meV_per_magnetic_atom": -31}, {"order": "parallel spins on Fe", "energy_meV_per_magnetic_atom": 0}, {"order": "spins opposed in none of the Fe–Fe pairs at 2.32 Å and all at 7.43 Å", "energy_meV_per_magnetic_atom": 28}, {"order": "spins opposed in all of the Fe–Fe pairs at 2.32 Å and all at 7.43 Å", "energy_meV_per_magnetic_atom": 143}]}, "ground_state": {"method": "r²SCAN", "program": "dft", "energy_above_hull_meV_per_atom": 24}, "notes_on_the_results": {"notes": ["By their coarse meshes of k-points, the list's energies can be several meV off.", "Spins are parallel out to 2.34 Å, and opposed in half of the Fe–Fe pairs at 7.42 Å and in none at 7.67 Å. The spins form alternating (110) layers, 6.9 Å apart.", "This is the lowest state found from 12 collinear starts. The list's distances and energies, per Fe, are from rougher runs with fewer k-points, on the structure relaxed from parallel spins. With the two compared states relaxed and with the full k-points, this state lies 36 meV per Fe below the state whose large Fe spins are parallel. The list leaves out further states, from +169 up.", "In its magnetic order, a distortion strains the crystal by up to 0.2%, which is averaged out in the structure that is given."]}}